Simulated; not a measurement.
{"formula": "Tl2CePuS4", "space_group": "P2/m", "property": "band gap", "method": {"name": "HSE06, without phonons or spin–orbit coupling", "program": "dft", "known_error": "We have no test on such magnets, and in our tests on four magnetic dioxides of actinides HSE06 missed the measured gap by 0.3 eV on average."}, "notes": ["Whether the gap is direct is judged in the zone of the magnetic cell, which is twice as large as the crystal's primitive cell and folds its bands.", "Spin–orbit coupling, which is left out, splits a partly filled f shell, and may change this gap markedly.", "The remaining notes are on the crystal's structure and ground state.", "r²SCAN leaves the 4f electron of trivalent Ce at the Fermi level, which can make an insulator a metal. A partly filled 4f shell has several states in r²SCAN, and a calculation can end in one that is up to 0.1 eV per atom above the lowest.", "A partly filled 5f shell has several states in r²SCAN, and a calculation can end in one that is up to 0.1 eV per atom above the lowest, with another gap and another ranking of the magnetic orders.", "r²SCAN puts the filled 5f levels of plutonium too high and the empty ones too low, so the real gap may be much wider than r²SCAN's.", "r²SCAN+rVV10 can choose the wrong magnetic order, or give one to a crystal that really has none."], "caution": "The crystal's structure or ground state is in some doubt; see the notes after the results.", "structure": {"cell": {"a": 7.179, "b": 4.163, "c": 7.753, "beta": 108.08}, "sites": [["Tl", "1a", 0, 0, 0], ["Tl", "1e", 0.5, 0.5, 0], ["Ce", "1f", 0, 0.5, 0.5], ["Pu", "1g", 0.5, 0, 0.5], ["S", "2m", 0.2398, 0, 0.7054], ["S", "2n", 0.2705, 0.5, 0.2972]], "relaxed_in": "r²SCAN+rVV10", "starting_structure": "a calculated one from the Alexandria database"}, "values": {"band_gap_eV": 2.48, "gap_type": "indirect", "least_direct_gap_eV": 2.63, "band_gap_with_spin_orbit_eV": null}, "ground_state": {"method": "r²SCAN+rVV10", "program": "dft", "energy_above_hull_meV_per_atom": 1, "band_gap_eV": 0.34, "band_gap_with_spin_orbit_eV": 0.37, "magnetic_order": "antiferromagnetic"}, "notes_on_the_results": {"notes": ["HSE06 with spin–orbit coupling isn't set up here for magnets. The change that the coupling makes in r²SCAN+rVV10 would leave a gap of 2.52 eV, but what it does to this partly filled shell there needn't hold in HSE06.", "The remaining notes are on the crystal's structure and ground state.", "The ground state's moments on plutonium are the spins alone, without the orbital moments that spin–orbit coupling brings. The real moments on plutonium, and their order, may be quite different, or they may vanish."]}, "run_times": {"this_property": ["HSE06 single point with band energies, 2 runs (16 atoms, 3×3×3 k-mesh, bands at 8 k-points, spin-polarised): 54 to 57 min each on 32 vCPUs (Intel Xeon).", "PBEsol+U single point, with its SCF unconverged (16 atoms, 8 k-points, spin-polarised): 8.8 min on 4 vCPUs (Intel Xeon).", "PBEsol+U single point, 2 runs (16 atoms, 8 k-points, spin-polarised): 34 s to 12 min each on 4 vCPUs (Intel Xeon).", "PBEsol+U search for the lowest filling of the orbitals (16 atoms, 8 k-points, spin-polarised, light settings): 2.4 min on 4 vCPUs (Intel Xeon).", "Together these used 61 vCPU-hours."]}}